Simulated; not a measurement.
{"formula": "Ba2Sr6Ag", "space_group": "Fm-3m", "property": "relaxed structure and formation energy", "method": {"name": "r²SCAN", "program": "dft", "known_error": "On alloys and other crystals with few anions or none in our tests, it missed measured formation enthalpies by 0.05 eV per atom and volumes by 1.5% on average. Its competing phases and elements may have used any of our builds. Put on one zero, their energies agreed within 0.13 meV per atom in nine of ten, but about one magnetic run in fifty ended in another state."}, "notes": ["A learned potential took the relaxation's first steps, and DFT finished it. No distortion of lower symmetry was looked for, except any that an order of spins or orbitals brings, so the crystal may be unstable against one.", "The hull is built from a list of measured and predicted phases of these elements, in the same method. Most of those were relaxed by a learned potential and then loosely by DFT, which in a few left the potential's cell as it was.", "In our tests the cohesive energies of 22 transition metals missed by 0.4 eV per atom on average, and a compound carries its elements' errors in proportion.", "The states at the Fermi level are averaged over about 0.1 eV.", "The formation energy is relative to bcc Ba, fcc Sr (ferromagnetic in r²SCAN, unlike the real metal; the moments lower that metal by about 8 meV per Sr atom) and fcc Ag.", "Our list of phases has no other structure of this formula, so none was compared.", "r²SCAN can give a metal moments that are too large, or that the real one lacks, and can choose the wrong order."], "values": {"formation_energy_eV_per_atom": -0.061, "energy_above_hull_meV_per_atom": 13, "cohesive_energy_eV_per_atom": 2.03, "band_gap_eV": 0.0, "states_at_fermi_level_per_eV_per_atom": 1.09, "unenhanced_sommerfeld_coefficient_mJ_per_K2_per_mol_of_atoms": 2.58, "density_g_per_cm3": 3.03, "volume_Å3_per_atom": 55.25, "magnetic_order": "ferromagnetic", "kind_of_order_is_decided_in_this_method": true, "net_moment_μB_per_formula_unit": 0.32, "dimensions_of_bonding": 3, "is_polar": false, "nearest_neighbours_Å": {"Sr–Ag": 3.18, "Ba–Sr": 4.45}, "neighbours": {"Ba": "12 Sr at 4.45 Å [cuboctahedron]", "Sr": "1 Ag at 3.18 Å, 8 Sr (4 at 4.40 and 4 at 4.49 Å) and 4 Ba at 4.45 Å", "Ag": "6 Sr at 3.18 Å [octahedron]"}, "lowest_mixture_of_other_formulas": [{"formula": "BaSr17", "space_group": "C2/m", "share_of_atoms": 0.498, "formation_energy_eV_per_atom": -0.006, "structure_is_by_analogy": true}, {"formula": "Sr3Ag2", "space_group": "R-3", "share_of_atoms": 0.278, "formation_energy_eV_per_atom": -0.236, "structure_is_from": "the Materials Project"}, {"formula": "Ba13Sr2", "space_group": "P-1", "share_of_atoms": 0.225, "formation_energy_eV_per_atom": -0.022, "structure_is_from": "Alexandria"}], "energy_above_that_mixture_meV_per_atom": 13}, "structure": {"cell": {"a": 12.576}, "sites": [["Ba", "8c", 0.25, 0.25, 0.25], ["Sr", "24e", 0.2527, 0, 0], ["Ag", "4a", 0, 0, 0]], "relaxed_in": "r²SCAN", "before_relaxation": {"source": "a calculated one from the Alexandria database", "space_group": "Fm-3m", "cell": {"a": 12.461}, "sites": [["Ba", "8c", 0.25, 0.25, 0.25], ["Sr", "24e", 0.2534, 0, 0], ["Ag", "4a", 0, 0, 0]]}}, "notes_on_the_results": {"notes": ["The relaxed crystal is itself among the listed phases, one from Alexandria."]}, "run_times": {"relaxation_and_ground_state": ["The learned potential PET-MAD, first guess at the structure, which DFT may not use (9 atoms): 12 s on 4 vCPUs (AMD EPYC).", "r²SCAN single point, 5 runs (9 atoms): from 7 s (4×4×4 k-mesh, light settings) to 42 s (4×4×4 k-mesh, spin-polarised, light settings) on 4 vCPUs (AMD EPYC), summing to 2.1 min.", "r²SCAN single point (18 atoms, 32 k-points, spin-polarised, light settings): 41 s on 16 vCPUs (AMD EPYC).", "r²SCAN relaxation, 6 runs (9 atoms): from 7 s (6×6×6 k-mesh, 3 steps) to 34 s (6×6×6 k-mesh, spin-polarised, 4 steps) on 16 vCPUs (AMD EPYC), summing to 1.7 min.", "r²SCAN single point with band energies, 3 runs (9 atoms, 6×6×6 k-mesh, spin-polarised): from 34 s (bands at 32 k-points) to 50 s (bands at 40 k-points) on 16 vCPUs (AMD EPYC), summing to 2.0 min.", "Together these used 79 vCPU-minutes."]}}